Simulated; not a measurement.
{"formula": "Mg6ZrO8", "space_group": "Fm-3m", "property": "point defect", "of": {"defect": "interstitial H"}, "method": {"name": "DD-RSH-CAM supercell at one k-point, with the atoms held where r²SCAN left them after a search in PBEsol, and corrected for its size", "program": "VASP 6.6.1, with our DFT code for the band gap and the permittivities, and pydefect 0.10.1 for the correction"}, "notes": ["Charges from +1 to −1 were calculated, in a supercell of 90 atoms whose images lie 10.5 Å apart. There, at one mean-value k-point, away from Γ, VASP relaxed eleven defect structures with PBEsol, and then, with r²SCAN, the best at each charge that the defect held. A relaxation stops, often at its first step in the second functional, once it is predicted to gain under 4 meV more in the first or 8 meV in the second, and that gain is counted. One that runs out of steps may have up to 50 meV left. The size correction (after Kumagai and Oba) uses a static permittivity of 12.2.", "VASP then ran DD-RSH-CAM on four of the defect's structures and on the perfect cell, with the atoms held. Those are the states that were stable in r²SCAN or might become so, and the hybrid hasn't tested any other charge. The valence-band top is the perfect cell's highest level, moved by r²SCAN's step from its k-point to the true top, and the gap of 8.1 eV is DD-RSH-CAM's by our DFT code. DD-RSH-CAM's share of exact exchange falls from 100% at short range to 31% at long range, which is the inverse of the crystal's electronic permittivity, and is half way between at 0.3 Å. Where a band edge is made of d levels whose shell isn't full, DD-RSH-CAM's gap can be far too wide: by 1 to 3 eV in the monoxides from MnO to NiO (Liu et al., 2020, J. Phys.: Condens. Matter 32, 015502). In our tests it is 0.7 eV too wide in TiO₂, whose shell is empty, and in LiCoO₂, whose cobalt has no moment, it is 6.5 eV where HSE06 gives 4.2.", "Only its likeliest places were calculated, so a lower one may have been missed. Only the nearest neighbours are listed, so longer bonds may be left out.", "The remaining notes are on the crystal's structure and ground state.", "The gap in r²SCAN is typically 20 to 30% too narrow, by our tests."], "caution": "Some of these results are doubtful; see the notes after them.", "structure": {"cell": {"a": 8.577}, "sites": [["Mg", "24d", 0, 0.25, 0.25], ["Zr", "4a", 0, 0, 0], ["O", "8c", 0.25, 0.25, 0.25], ["O", "24e", 0.2404, 0, 0]], "relaxed_in": "r²SCAN", "starting_structure": "a guess, made by putting other elements into a structure that a learned potential had relaxed, and scaling its cell"}, "values": {"host_band_gap_eV": 8.13, "stable_charges": [1, -1], "transition_levels": [{"charges": "+1/-1", "above_valence_band_eV": 6.43, "below_conduction_band_eV": 1.7}]}, "ground_state": {"method": "r²SCAN", "program": "our DFT code", "energy_above_hull_meV_per_atom": 139, "magnetic_order": "none"}, "notes_on_the_results": {"notes": ["The perfect crystal gains by a distortion that a defect or a carrier set off in another calculation, so it is probably unstable at 0 K, and these numbers are for the undistorted form.", "As the Fermi level rises through the gap, the defect's charge goes from +1 to −1. (+1/−1) lies 6.43 eV above the valence-band top and 1.70 eV below the conduction-band bottom. It takes more than one electron at once (negative U), and there the charge 0 lies 0.80 eV higher.", "Counting from the valence-band top, the study from r²SCAN's energies, in HSE06's gap of 6.2 eV, has (+1/0) at 4.79 eV; (0/−1) unsettled at 5.26 eV. That puts (+1/0) 1.43 eV below HSE06's conduction-band bottom. That study's energy at a charge of 0 isn't plain r²SCAN's, whose self-interaction tends to spread a carrier. The trapped electron's energy is taken from its orbital, as calculated in the same structure without that carrier.", "At a charge of +1, it has 1 O at 0.97 Å. At a charge of −1, it has 3 Mg at 1.81 Å, 1 Zr at 1.85 Å and 4 O at 2.02 to 2.14 Å.", "With self-interaction taken out, the study in r²SCAN traps an electron 1.43 eV from the conduction-band bottom, at a charge of 0. Methods can differ by half an eV or more on such a carrier, even on one structure."], "on_the_method": {"known_error": "This sort of defect wasn't checked systematically, but donors' levels deeper than 0.1 eV were 0.4 eV from measured ones on average, and anion vacancies' 0.2 eV."}}, "run_times": {"this_property": ["Our DFT code, r²SCAN DFPT permittivity and Born charges with their ground state (15 atoms, 4×4×4 k-mesh, further k-points of its own for the field's response): 18 s on 4 vCPUs (AMD EPYC).", "Our DFT code, RPA@r²SCAN dielectric matrix at one q-point with its ground state (15 atoms, 4 k-points, 658 empty bands, 150 eV screening cutoff): 7 s on 16 vCPUs (AMD EPYC).", "Our DFT code, DD-RSH-CAM single point (15 atoms, 3×3×3 k-mesh): 10 s on 16 vCPUs (AMD EPYC).", "Our DFT code, DD-RSH-CAM's screened stand-in single point with band energies (15 atoms, 3×3×3 k-mesh, bands at 1 k-point): 15 s on 16 vCPUs (AMD EPYC).", "Our DFT code, r²SCAN single point (15 atoms, 4×4×4 k-mesh): 4 s on 4 vCPUs (AMD EPYC).", "Our DFT code, HSE06 single point with band energies (15 atoms, 3×3×3 k-mesh, bands at 1 k-point): 13 s on 16 vCPUs (AMD EPYC).", "Our DFT code, r²SCAN single point with band energies (15 atoms, 5×5×5 k-mesh, bands at 4 k-points): 6 s on 4 vCPUs (AMD EPYC).", "Our DFT code, r²SCAN DFPT Γ-point phonons, permittivity and Born charges with their ground state (15 atoms, 4×4×4 k-mesh, further k-points of its own for the field's response): 17 s on 16 vCPUs (AMD EPYC).", "pydefect, finite-size charge corrections, 18 runs: 2 to 3 s each on 4 vCPUs (AMD EPYC), summing to 40 s.", "Its runs, timed or not, include those on the perfect crystal, and the semilocal search for the defect's structures."]}}